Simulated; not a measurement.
{"material": "amorphous Ag₂₂In₁₂S₃₈Se₂₈", "family": "selector and phase-change alloys", "design": {"base": "S", "second": "Ag", "second_percent": 22, "third": "Se", "third_percent": 28, "fourth": "In", "fourth_percent": 12}, "nominal_atomic_percent": {"Ag": 22.0, "In": 12.0, "S": 38.0, "Se": 28.0}, "method": "One cell of this glass, which learned potentials quenched from the melt and DFT then relaxed. One cell's values scatter about the glass's. The melts were cooled under a load, which was chosen to bring six trial glasses near their measured densities. So fast a quench leaves more disorder than a real glass has, and the composition may really crystallise or unmix. VASP then calculated the cells in r²SCAN+rVV10 at one k-point, without spin. A cell counts as relaxed if no force is over 0.15 eV/Å. A learned potential proposes how the ions follow a strain or a field, and directions in which it slides are pinned. That can leave one cell's modulus a fifth too high. The moduli are Voigt's averages, an upper bound. Neighbours are counted within 0.4 Å of the sum of their covalent radii but not across four-membered rings, and their means are over the atoms. The mean bond length averages each kind of bond's median. The formation energy is from the elements' crystals and molecules, whose runs had their own cutoff and k-meshes, with no correction. The electrons' responses are plain r²SCAN's. The spectrum is of independent electrons on a finer mesh, with the empty bands raised by HSE06's shift. Tauc's line is fitted where α is 100,000 to 400,000 per cm. The index is at 1550 nm, from that spectrum alone. The index leaves out the defects' absorption, below the Tauc gap or under 0.25 eV in r²SCAN. A nearly gapless cell's index can be a fifth from the others'.", "check_against_measurements": {"summary": "Against measurements on chalcogenide films and glasses, this method's mean error, and its root-mean-square error in a change, were: density 3% low and 4% (32 cases, and 1 with no value); Young's modulus 14% low and 20% (32 cases); index 7% high and 11% (18 cases); dielectric constant κ 4% high and 24% (8 cases, and 2 with no value); Tauc gap 22% low and 29% (27 cases). Over amorphous materials of all sorts, they were 1% high and 2% for 50 bond lengths, and 1% high and 13% for 53 coordination numbers. Between like materials the Tauc gap did no better than predicting no change. There were too few cases to judge dielectric constant κ. No formation energy or thermal conductivity was compared.", "properties": {"density": {"bar": "met", "least_change_taken_as_resolved": "10%"}, "Young's modulus": {"bar": "missed, with an error in a change of 20%, against a bar of 13% and 44% for predicting no change", "least_change_taken_as_resolved": "22%"}, "refractive index": {"bar": "missed, with an error in a change of 11%, against a bar of 3.5% and 22% for predicting no change", "least_change_taken_as_resolved": "13%"}, "mean bond length": {"bar": "missed, with an error in a change of 2.7% among films, against a bar of 2% and 22% for predicting no change", "least_change_taken_as_resolved": "4%"}, "mean coordination number": {"bar": "missed, with an error in a change of 13% (15% among films), against a bar of 10% and 69% for predicting no change", "least_change_taken_as_resolved": "17%"}}, "failed": {"Tauc gap, between like materials": "an error in a change of 29%, against a bar of 9% and 24% for predicting no change"}}, "atoms_in_the_cell": {"Ag": 22, "In": 12, "S": 38, "Se": 28}, "density_g_per_cm3": 5.057, "youngs_modulus_gpa": 30.593, "mean_coordination": 3.72, "mean_bond_length_angstrom": 2.57, "formation_energy_ev_per_atom": -0.139, "bulk_modulus_gpa": 33.614, "shear_modulus_gpa": 11.345, "failures": [], "structure_from_the_learned_potential": {"cubic_cell_side_angstrom": 13.242, "positions_angstrom": {"Ag": [[6.661, 8.77, 3.702], [10.83, 5.648, 1.687], [11.085, 5.306, 4.488], [2.08, 9.949, 9.138], [8.412, 0.02, 10.419], [3.821, 13.009, 4.048], [1.882, 5.507, 10.141], [7.492, 1.077, 5.166], [2.623, 0.852, 0.311], [11.593, 5.281, 11.879], [10.126, 9.221, 0.694], [8.074, 3.406, 7.764], [11.69, 11.188, 8.569], [11.385, 9.117, 3.477], [1.732, 2.552, 6.757], [5.182, 3.388, 8.353], [5.913, 10.82, 8.021], [4.532, 10.212, 12.415], [7.083, 0.669, 0.732], [4.437, 7.354, 0.247], [10.941, 12.175, 5.639], [7.451, 6.948, 9.381]], "In": [[7.735, 5.39, 2.091], [5.458, 5.297, 5.169], [11.249, 8.494, 7.145], [1.121, 5.827, 5.152], [0.933, 6.265, 1.537], [0.114, 11.379, 12.192], [12.148, 4.803, 7.813], [11.299, 1.43, 0.546], [0.095, 1.14, 10.105], [0.321, 2.863, 2.838], [0.127, 12.755, 3.566], [2.103, 10.139, 1.762]], "S": [[9.97, 12.48, 0.445], [5.775, 6.545, 3.047], [0.038, 6.961, 7.311], [8.202, 0.238, 2.932], [9.953, 1.105, 5.748], [2.495, 1.473, 9.21], [9.427, 10.785, 7.525], [3.373, 2.925, 10.341], [1.967, 0.936, 2.701], [7.642, 3.762, 5.215], [4.872, 7.789, 9.591], [0.527, 11.818, 9.728], [6.648, 3.157, 1.182], [6.545, 6.781, 6.978], [3.948, 6.744, 11.009], [10.78, 11.109, 12.369], [9.095, 11.683, 3.386], [2.386, 9.854, 4.965], [9.086, 4.003, 3.74], [12.202, 10.157, 5.657], [8.249, 10.878, 9.158], [3.263, 6.32, 6.379], [4.454, 9.821, 9.862], [12.825, 6.942, 3.585], [5.272, 1.704, 4.142], [2.567, 11.505, 13.049], [6.834, 1.532, 8.796], [2.081, 4.531, 3.148], [11.632, 1.27, 3.074], [3.061, 4.845, 7.835], [0.137, 0.74, 12.575], [12.963, 3.763, 5.701], [12.983, 10.792, 2.142], [3.013, 10.561, 6.737], [12.153, 3.822, 0.869], [9.569, 7.576, 2.454], [8.5, 6.311, 13.115], [2.762, 7.823, 1.984]], "Se": [[9.606, 5.552, 8.042], [8.812, 8.972, 10.342], [11.151, 8.613, 9.817], [4.099, 4.615, 0.003], [10.47, 2.013, 7.652], [4.3, 2.936, 5.71], [5.806, 8.707, 6.24], [9.576, 6.865, 6.053], [4.46, 1.766, 12.005], [7.493, 5.183, 11.474], [0.543, 0.039, 6.19], [0.814, 8.659, 12.051], [2.844, 12.828, 6.586], [0.632, 7.881, 9.757], [7.372, 9.894, 1.435], [12.283, 7.499, 13.15], [12.943, 3.855, 10.048], [6.519, 8.694, 12.907], [4.75, 13.006, 10.714], [1.797, 4.619, 12.849], [6.535, 12.274, 12.052], [9.406, 3.887, 10.875], [4.043, 10.547, 3.555], [6.201, 0.075, 7.214], [10.826, 0.398, 9.329], [7.91, 10.605, 4.906], [4.642, 3.309, 2.068], [9.181, 1.927, 12.225]]}}, "structure_relaxed_by_dft": {"cubic_cell_side_angstrom": 13.31, "positions_angstrom": {"Ag": [[6.736, 8.796, 3.793], [10.883, 5.708, 1.666], [11.139, 5.301, 4.406], [2.105, 10.046, 9.313], [8.459, 0.053, 10.569], [3.903, 13.071, 4.151], [1.866, 5.519, 10.121], [7.543, 1.154, 5.238], [2.71, 0.793, 0.431], [11.777, 5.277, 12.012], [10.065, 9.322, 0.649], [8.261, 3.345, 7.759], [11.681, 11.191, 8.951], [11.46, 9.179, 3.329], [1.68, 2.508, 6.776], [5.155, 3.341, 8.284], [6.056, 10.802, 7.855], [4.569, 10.186, 12.44], [6.957, 0.817, 0.639], [4.259, 7.411, 0.077], [10.9, 12.155, 5.534], [7.435, 7.032, 9.486]], "In": [[7.831, 5.513, 2.113], [5.52, 5.273, 5.221], [11.308, 8.551, 7.063], [1.147, 5.87, 5.163], [0.93, 6.26, 1.545], [0.099, 11.459, 12.491], [12.226, 4.883, 7.864], [11.315, 1.414, 0.585], [0.12, 1.106, 10.221], [0.272, 2.849, 2.97], [0.134, 12.763, 3.621], [2.197, 10.159, 1.788]], "S": [[9.953, 12.537, 0.433], [5.831, 6.602, 3.122], [0.07, 7.047, 7.351], [8.105, 0.339, 2.875], [9.957, 1.013, 5.868], [2.496, 1.486, 9.27], [9.601, 10.891, 7.621], [3.373, 2.889, 10.448], [1.985, 0.921, 2.81], [7.8, 3.874, 5.244], [4.87, 7.956, 9.543], [0.488, 11.826, 9.93], [6.721, 3.295, 1.167], [6.58, 6.77, 7.057], [3.905, 6.883, 10.933], [10.792, 11.185, 12.425], [8.916, 11.831, 3.317], [2.362, 9.915, 4.978], [9.167, 3.963, 3.675], [12.242, 10.208, 5.502], [8.306, 10.944, 9.157], [3.297, 6.278, 6.479], [4.517, 9.978, 9.845], [12.867, 6.974, 3.595], [5.389, 1.697, 4.108], [2.652, 11.547, 13.132], [6.897, 1.66, 8.861], [2.089, 4.531, 3.165], [11.653, 1.195, 3.149], [3.017, 4.718, 7.83], [0.159, 0.765, 12.723], [13.01, 3.805, 5.711], [13.087, 10.856, 2.021], [2.924, 10.592, 6.798], [12.19, 3.815, 0.946], [9.62, 7.668, 2.425], [8.599, 6.382, 13.136], [2.826, 7.805, 2.017]], "Se": [[9.672, 5.552, 8.049], [8.841, 9.075, 10.396], [11.159, 8.581, 9.805], [4.107, 4.652, 13.272], [10.732, 1.884, 7.695], [4.323, 2.889, 5.619], [5.802, 8.656, 6.244], [9.658, 6.828, 6.032], [4.508, 1.69, 12.079], [7.601, 5.244, 11.495], [0.571, 0.009, 6.282], [0.837, 8.704, 12.159], [2.851, 12.853, 6.671], [0.625, 7.96, 9.85], [7.282, 9.842, 1.465], [12.343, 7.541, 13.214], [12.99, 3.844, 10.095], [6.507, 8.626, 12.99], [4.765, 13.04, 10.736], [1.802, 4.64, 12.89], [6.583, 12.368, 12.122], [9.605, 4.036, 10.928], [4.078, 10.595, 3.657], [6.298, 0.149, 7.29], [10.85, 0.332, 9.492], [7.766, 10.81, 4.897], [4.741, 3.466, 2.091], [9.27, 2.065, 12.208]]}}, "run_times": ["melt and quench on the learned potential PET-MAD-S 1.6 (with VASP's single points, to correct its pressure), 6 runs (100 atoms): 5,549 to 7,376 s each on 4 vCPUs (AMD EPYC).", "r²SCAN+rVV10 relaxation in VASP, 6 runs (100 atoms): 508 to 2,329 s each on 16 vCPUs (AMD EPYC, Intel Xeon).", "a step, with no result, 4 runs: 103 to 161 s each on 16 vCPUs (AMD EPYC, Intel Xeon).", "r²SCAN+rVV10 elastic constants in VASP, with no result: 287 s on 16 vCPUs (AMD EPYC).", "HSE06 levels in VASP, 4 runs (100 atoms): 169 to 1,043 s each on 16 vCPUs (AMD EPYC, Intel Xeon).", "r²SCAN optical spectrum in VASP, 4 runs (100 atoms): 667 to 999 s each on 16 vCPUs (AMD EPYC, Intel Xeon).", "r²SCAN+rVV10 elastic constants in VASP, 5 runs (100 atoms): 985 to 1,164 s each on 16 vCPUs (AMD EPYC, Intel Xeon)."]}